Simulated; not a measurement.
{"formula": "AgCuCdSiS4", "space_group": "I-4", "property": "point defect", "of": {"defect": "Mg on Cu's site"}, "method": {"name": "r²SCAN supercell at one k-point, searched from several starting structures in PBEsol, corrected for its size, and set against HSE06's band edges", "program": "VASP 6.6.1, with our DFT code for the band edges and the permittivity, and pydefect 0.10.1 for the correction", "known_error": "Twenty donors' levels were 0.15 eV from measured ones on average, but the seven deeper than 0.1 eV were 0.4 off and the worst 1.4; formation energies were 0.5 eV off for Schottky and Frenkel pairs, nearly all in halides, and a like calculation of neutral oxygen vacancies was 0.8 eV off."}, "notes": ["Charges from +1 to −1 were calculated, in a supercell of 48 atoms whose images lie 10.3 Å apart. There, at one mean-value k-point, away from Γ, VASP relaxed ten defect structures with PBEsol, and then, with r²SCAN, the best at each charge that the defect held. A relaxation stops, often at its first step in the second functional, once it is predicted to gain under 4 meV more in the first or 8 meV in the second, and that gain is counted. One that runs out of steps may have up to 50 meV left. The size correction (after Kumagai and Oba) uses a static permittivity of 8.5 to 9.9 by axis.", "Only the nearest neighbours are listed, so longer bonds may be left out.", "The remaining notes are on the crystal's structure and ground state.", "r²SCAN puts Cu's and Ag's filled d levels too high, so such a compound's gap is typically 0.6 to 1.1 eV too narrow, and can close."], "caution": "Some of these results are doubtful; see the notes after them.", "structure": {"cell": {"a": 5.555, "c": 10.663}, "sites": [["Ag", "2a", 0, 0, 0], ["Cu", "2b", 0, 0, 0.5], ["Cd", "2c", 0, 0.5, 0.25], ["Si", "2d", 0, 0.5, 0.75], ["S", "8g", 0.1992, 0.2644, 0.6291]], "relaxed_in": "r²SCAN", "starting_structure": "a calculated one from the Open Quantum Materials Database"}, "values": {"host_band_gap_eV": 2.12, "stable_charges": [1, 0], "transition_levels": [{"charges": "+1/0", "above_valence_band_eV": 2.08, "below_conduction_band_eV": 0.03, "kind": "shallow donor"}], "formation_energy_with_fermi_level_at_valence_band_top_eV": {"+1": -0.38, "0": 1.7}, "formation_energy_with_fermi_level_in_mid_gap_eV": 0.68, "growth_for_these_energies": {"favours_the_defect": "most", "chemical_potentials_from_elements_at_0_K_eV": {"Mg": -2.84, "Cu": -0.26}, "in_equilibrium_with": ["the phases into which the crystal would decompose, in its place", "elemental Ag", "solid Ag₂CdSiS₄ (structure by analogy)", "solid Cu₂CdSiS₄ from the Materials Project", "solid Cd₂SiS₄ from Alexandria", "solid Mg₂SiS₄ from the Materials Project"]}}, "ground_state": {"method": "r²SCAN", "program": "our DFT code", "energy_above_hull_meV_per_atom": 11, "magnetic_order": "none"}, "notes_on_the_results": {"notes": ["Aligned by the mean electrostatic potential, HSE06's valence-band top lies 0.68 eV below r²SCAN's, and its conduction-band bottom 0.17 eV above r²SCAN's, whose gap is 1.27 eV with the supercell's settings. Unless it is said below, a deep level stays put while those edges move, so its depth changes by that edge's shift.", "The level (+1/0) is shallow: no deeper state of its electron was found by a search that began in PBEsol, and a hydrogen-like model with a calculated band mass of 0.22 free-electron masses binds it by roughly 0.034 eV.", "At a charge of +1, it has 4 S at 2.41 Å, where Cu had 4 S at 2.30 Å.", "These energies put the crystal 11 meV per atom above its competing phases of other formulas, which is within the functional's error, so it is taken as level with them, which narrows the chemical potentials' range or fixes them.", "At a charge of −1 the extra electrons spread widely from each of the search's usual starting structures that settled in PBEsol, whose conduction band lies too low. So four distorted starting structures were relaxed again at a k-point where that band lies 0.45 eV higher. The lowest structure that kept those electrons localised gave no such state back at the usual k-point, with its atoms held. A DX centre isn't ruled out.", "With the Fermi level less than 0.38 eV above the valence-band top its energy is below zero, so it would form until it had pushed the Fermi level back."]}, "run_times": {"this_property": ["Our DFT code, r²SCAN single point (8 atoms, 4×4×4 k-mesh): 8 s on 4 vCPUs (AMD EPYC).", "Our DFT code, HSE06 single point with band energies (8 atoms, 5×5×5 k-mesh, bands at 1 k-point): 57 s on 16 vCPUs (AMD EPYC).", "Our DFT code, r²SCAN single point with band energies (8 atoms, 128 k-points, bands at 4 k-points): 10 s on 4 vCPUs (AMD EPYC).", "Our DFT code, r²SCAN DFPT Γ-point phonons, permittivity and Born charges with their ground state (8 atoms, 128 k-points, further k-points of its own for the field's response): 43 s on 16 vCPUs (AMD EPYC).", "pydefect, finite-size charge corrections, 11 runs: 2 to 3 s each on 4 vCPUs (AMD EPYC), summing to 29 s.", "Its runs, timed or not, include those on the perfect crystal, and any on an element, but not those behind its hull of competing phases."]}}